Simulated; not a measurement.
{"formula": "RhCu3Al6", "space_group": "P3m1", "property": "optical response and colour of a metal", "method": {"name": "r²SCAN", "program": "dft", "known_error": "In our tests on 21 metals, its reflectance near 633 nm missed the measured one by 4 percentage points in the median, but by 19 to 28 in copper, TiN and AuAl₂, and in an earlier test by 38 in VN."}, "notes": ["The spectrum is that of independent particles, without local fields or spin–orbit coupling. The free electrons' damping isn't calculated, but taken as 0.1 eV. The transitions between bands are smeared by 0.1 eV, and their lifetimes, which would smooth peaks and dips, are left out.", "A reflectance is a flat surface's at normal incidence, and the colour is that of its mirror reflection in daylight. They and ε are means over polarisations. The film is free-standing and has that mean ε, and the sunlight is AM1.5G. The sphere is far smaller than the wavelength, and a value for a range is a mean over photon energy.", "r²SCAN puts the filled d bands of Cu too high, so any transitions from them begin too low, in a true metal by some tenths of an eV.", "The lowest plasmon is taken as the first energy at which ε₁ rises through zero with an ε₂ under 2, or under 5 if that zero is sharp. The strongest peak of energy loss can lie far higher. Over 8 eV ε₁ often grazes zero, so the plasmon can be many eV wide, and another zero could have counted. Its energy hasn't been tested against measurement."], "structure": {"cell": {"a": 4.138, "c": 9.976}, "sites": [["Rh", "1a", 0, 0, 0], ["Cu", "1a", 0, 0, 0.4966], ["Cu", "1b", "1/3", "2/3", 0.1514], ["Cu", "1b", "1/3", "2/3", 0.6449], ["Al", "1a", 0, 0, 0.2497], ["Al", "1a", 0, 0, 0.7511], ["Al", "1b", "1/3", "2/3", 0.3948], ["Al", "1b", "1/3", "2/3", 0.8954], ["Al", "1c", "2/3", "1/3", 0.053], ["Al", "1c", "2/3", "1/3", 0.5743]], "relaxed_in": "r²SCAN", "starting_structure": "a calculated one, made by putting other elements into a structure from the Materials Project or the Crystallography Open Database and relaxing it with the learned potential PET-OMat"}, "values": {"unscreened_plasma_energy_of_free_electrons_eV": 5.18, "least_unscreened_plasma_energy_over_polarisations_eV": 3.14, "polarisation_of_plasmon_and_onset": "across c", "lowest_plasmon_eV": 16.81, "interband_onset_eV": null, "reflectance_percent": {"450 nm": 55, "550 nm": 52, "633 nm": 50, "650 nm": 49}, "permittivity_at_633_nm": {"ε1": 9.6, "ε2": 22}, "interband_ε2": {"0.5 eV": 16, "0.75 eV": 21, "1 eV": 31, "1.25 eV": 21, "1.5 eV": 15, "2 eV": 22, "3 eV": 20, "5 eV": 6.9}, "colour_CIELAB": {"L*": 77, "a*": 0, "b*": -3, "C*": 3}, "sunlight_absorbed_by_an_opaque_piece_percent": 43, "daylight_through_a_10_nm_film_percent": 20, "width_of_hyperbolic_range_eV": 0.08, "absorption_of_a_small_sphere_in_water_um2_per_um3": {"400 to 700 nm": 11, "700 to 1350 nm": 7.0}, "mean_interband_ε2_from_800_to_2500_nm": 22}, "ground_state": {"method": "r²SCAN", "program": "dft", "energy_above_hull_meV_per_atom": 0, "magnetic_order": "none"}, "notes_on_the_results": {"notes": ["The free electrons' plasma energy is 5.18 eV (5.9 across c and 3.1 along c). The plasmon is given for light polarised across c, where the crystal conducts best. That polarisation's ε₁ first rises through zero at 1.44 eV, but with an ε₂ of 12 that is too damped to count as a plasmon. The lowest zero that is sharp, or has little loss, is the plasmon at 16.81 eV.", "Up to 8 eV, the mean ε₂ of the transitions between bands has local peaks of 32 at 1.0 eV and 23 at 2.6 eV. For light polarised across c, the ε₂ of the transitions between bands is already over 1 at 0.3 eV, the lowest energy that is looked at, so no onset is given. A clear window, in which it stays under 1 just above the plasmon, is looked for only where the plasmon lies under 5 eV.", "At 633 nm, depending on the polarisation, it reflects 51% across c and 48% along c, a contrast of 4 points by the unrounded values.", "Between 0.5 and 5 eV, a small sphere of it in water absorbs with its most prominent peak at 1.44 eV, where its cross-section for each volume is 10 μm² per μm³ and ε is 0.06 + 12i for the polarisation that absorbs most. By 5 eV that cross-section has risen further, to 74. The sphere's plasmon needs ε₁ near −3.5 and a small ε₂.", "From 0.69 eV to 0.77 eV the crystal is hyperbolic: ε₁ is negative for one polarisation and positive for another, and in both larger in size than ε₂. The loss matters least at 0.72 eV, where ε is −43 + 24i across c and 34 + 31i along c. Its lower end is set by the positive ε₁, and just beyond it ε is 28 + 29i along c. Its upper end is set by the positive ε₁, and just beyond it ε is 40 + 41i along c."]}, "run_times": {"this_property": ["r²SCAN single point with independent-particle optics (10 atoms, 540 k-points, 98 bands, k·p interpolation between the k-points): 83 s on 4 vCPUs (AMD EPYC)."]}}